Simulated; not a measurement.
{"subject": "Ge with Te on 1.85% of the Ge sites (8.1×10²⁰ cm⁻³)", "series": ["Dopants on 1.85% of the Ge sites of Ge (8.1×10²⁰ cm⁻³)", "Te in Ge"], "host": {"name": "Ge", "space_group": "Fd-3m", "conventional_vectors_ang": {"a": [5.676, 0.0, 0.0], "b": [0.0, 5.676, 0.0], "c": [0.0, 0.0, 5.676]}, "about": "Its lattice was relaxed beforehand in our DFT code, with r²SCAN. Its conduction edge is taken at L, whose valleys hold nearly all of its electrons, though at this lattice most of these methods put the valley at Γ a little lower.", "conduction_edge_at": "L", "valence_edge_at": "Γ"}, "cell": {"about": "One neutral dopant in a periodic cell with the undoped lattice, so the dopants form an ordered array, all of them substitutional, with no pairs, clusters or compensating defects. It doesn't show whether so much can be dissolved, or how much of it would be active in a real sample. In particular, one neutral dopant can't form a negative DX centre by taking another's electron.", "formula": "Ge53Te", "nearest_dopants_apart_ang": 12.0, "vectors_ang": [[0.0, 8.515, 8.515], [8.515, 0.0, 8.515], [8.515, 8.515, 0.0]]}, "structure": {"method": "r²SCAN in VASP 6.6.1 (our patched build), on a k-mesh of 3×3×3, through Γ, with our own optimiser. PBEsol first relaxed 6 starts with no symmetry in a cell of 64 atoms: the dopant on its site, with its neighbours moved out or in, with a bond broken in either of two ways, and shaken. r²SCAN then relaxed the lowest few there, each with the symmetry that it nearly had, and the best once more with no symmetry and a bond stretched. The lowest, and up to three others that might be lower at this concentration, were then relaxed in this cell. A form with less symmetry is taken only if it's lower by about 0.03 eV. In r²SCAN, a dopant whose valence differs from the replaced atom's began with a moment, and unless one is given lost it, or was lower without it. A hybrid's own relaxation, which wasn't run, might trap a carrier that this leaves free.", "known_error": "The search can miss a lower form for a dopant with two or more spare electrons. ", "site": "Ge site, beside 4 Ge", "point_group": "-43m", "keeps_the_site's_symmetry": true, "dopant's_move_ang": 0.0, "bonds_ang": ["Ge 2.709", "Ge 2.709", "Ge 2.709", "Ge 2.709"], "the_replaced_atom's_bonds_ang": ["Ge 2.458", "Ge 2.458", "Ge 2.458", "Ge 2.458"], "atoms_near_the_dopant_ang": ["Te 0.000 0.000 0.000", "Ge -1.564 1.564 1.564", "Ge 1.564 -1.564 1.564", "Ge -1.564 -1.564 -1.564", "Ge 1.564 1.564 -1.564", "Ge 2.867 2.867 0.031", "Ge -2.867 -2.867 0.031", "Ge 2.867 0.031 2.867", "Ge -0.031 -2.867 2.867", "Ge -2.867 0.031 -2.867", "Ge -0.031 2.867 -2.867", "Ge 0.031 2.867 2.867", "Ge -2.867 -0.031 2.867", "Ge -2.867 2.867 -0.031", "Ge 0.031 -2.867 -2.867", "Ge 2.867 -0.031 -2.867", "Ge 2.867 -2.867 -0.031"]}, "lattice_strain": {"method": "r²SCAN in VASP 6.6.1 (our patched build): the doped cell's stress, less the undoped cell's and corrected for the plane waves' cutoff and the forces left on its atoms, over the host's stiffness. This is the strain that would free the cell, to first order, averaged over the dopant's orientations. It includes the free carriers' own effect. The bands below are at the undoped lattice, and the gap's further change is the undoped host's under this strain, in r²SCAN.", "known_error": "Against measured lattices, for 17 dopants in Si, Ge, diamond, GaAs, GaSb and two oxides, the median error in the strain over the dopants' density was 0.25 Å³, or 9%, with every sign right, which passed our check. In those oxides, Nb's in SrTiO₃ was 1% too large, and Sn's in In₂O₃ 37% too small. It has no layered host. ", "mean_linear_strain_percent": 0.589, "linear_strain_over_the_dopants'_density_ang3": 7.27, "gap's_further_change_eV": -0.06}, "bands": {"method": "Each method is a self-consistent run in VASP 6.6.1 (our patched build) on the structure above, with a Gaussian smearing of 0.08 eV and no spin–orbit coupling. Our own script unfolds its orbitals by projecting them on the host's Bloch states. A doped cell's band edge is where most of the weight of the host's edge state has gone, so the dopant's own states may lie in the gap beyond it. Where the dopant splits degenerate states, an edge or valley is the mean of those that fold onto one k-point of the cell. Changes are from the same cell with no dopant, and an edge's own shift is against the mean potential at the cores of the host's atoms beyond the dopant's neighbours. A share on an atom is that of the weight within all the atoms' spheres. Carriers count as free where over half of their orbital (or 35%, if that gives a whole number of them) lies on the host's few states nearest the edge, or nearly all on its nearest dozen, and the edge itself holds some. Two filled orbitals that share one such state evenly count as one. The plane waves reach 330 eV, with the PAW files Ge_GW and Te_GW. The undoped host's Fermi surface for that many carriers comes from fine k-meshes of its primitive cell, in the same method, at 0 K, and gives the rigid bands' values. The unfolded band's shift and slope at 4 pairs of k-points then give the values with the dopant, and those with the same carriers in a uniform background in its place. Those points lie away from the array's Bragg planes, on HSE06's surface for the nearest of 0.5, 1, 2 or 3 carriers in the cell. An ordered array also slows an orbital just by mixing in the host's states that it folds nearby, as a random alloy wouldn't. So the slope is divided by that which the same mixture of up to 14 of the nearest would have in the rigid bands. The Fermi level and the edges keep the array's repulsion between those states, except among nearly level ones, whose mean is taken. The optical mass is ne²/ε₀ωp², with ωp unscreened, so a measured plasma edge lies lower by about √ε∞. It has no enhancement by phonons. None of these functionals has the carriers' dynamical screening, which narrows a real doped crystal's gap, and only the hybrid has part of their exchange. The absorption edge is the lowest vertical transition that the carriers don't block, whether or not it's allowed, with no excitons or band tails. The band that holds no carriers is taken to shift as its edge does.", "known_error": "The masses missed our check against measured plasma energies: for 10 pairs of host and dopant, HSE06's median error was 32%, and the meta-GGAs' 19 to 34%. In HSE06, Mo in In₂O₃ got no mass, and counts as a miss. P in Ge was within 1%, Sn in In₂O₃ about 10% too light, C in GaAs 45% too heavy, and Nb in SrTiO₃ 65% too light. Two labs' masses for Al in ZnO themselves differ by a factor of 1.8. The rise of the absorption edge, or of the Fermi level over the valence edge, missed our check: for 10 donors in oxides and GaN, HSE06's was always above the measured one, by a median of 0.24 eV, or 82%, and the meta-GGAs' by 0.23 to 0.29 eV. It had the right order in 39 of the 41 pairs of one lab's samples that differ by over 0.05 eV. The gap's narrowing by carriers missed our check: for Si in β-Ga₂O₃ and Zn in GaAs, HSE06 gave only about 12% of that inferred from measurements, and the meta-GGAs about 5%. In our tests on F in ZnO and Al in Si, a cutoff of 620 eV with finer grids moved the meta-GGAs' change of gap, Fermi level and mass by at most 1%. For Al in 54 atoms of Si, a finer k-mesh moved HSE06's by 3%, 1% and under 1%. The array's shape matters. For 147 dopants in two shapes of cell, scaled to one concentration, r²SCAN's change of gap differed by a median of 0.012 eV (28% of it), and for one in ten by over 0.04 eV, or more than its own size. Between two shapes of cell, for 120 donors and acceptors in r²SCAN, the dopant's effect on the Fermi level differed by a median of 0.006 eV (2% of its depth), and for one in ten by over 0.04 eV (9%). Its effect on the mass differed by under 4% of the mass for nine in ten.", "HSE06, a screened hybrid": {"k_mesh": "2×2×2, through Γ", "spin": "It was run without spin.", "outcome": "Each dopant gives 2 free electrons to the host's conduction band, or 1.6×10²¹ cm⁻³.", "undoped_gap_eV": 0.752, "gap_change_eV": -0.134, "conduction_edge": {"shift_eV": -0.273, "weight_kept_percent": 82, "on_the_dopant_percent": 8.0, "split_between": [{"shift_eV": -0.273, "weight_percent": 82}, {"shift_eV": 0.32, "weight_percent": 17}]}, "valence_edge": {"shift_eV": -0.139, "weight_kept_percent": 96, "on_the_dopant_percent": 2.6}, "next_valleys": [{"band": "conduction", "at": "Γ", "from_the_edge_when_undoped_eV": -0.035, "change_eV": 0.17}, {"band": "conduction", "at": "0.81 of the way from Γ to X", "from_the_edge_when_undoped_eV": 0.318, "change_eV": 0.082}], "free_electrons": {"undoped_in_a_uniform_background": {"gap_change_eV": -0.067, "fermi_level_above_the_conduction_edge_eV": 0.566, "absorption_edge's_rise_eV": 0.558, "optical_mass_in_electron_masses": 0.208, "unscreened_plasma_energy_eV": 3.28}, "undoped_with_rigid_bands": {"fermi_level_above_the_conduction_edge_eV": 0.552, "absorption_edge's_rise_eV": 0.611, "optical_mass_in_electron_masses": 0.211, "unscreened_plasma_energy_eV": 3.26, "states_at_the_fermi_level_per_eV_cm3": 8.3e+21}}, "notes": ["We couldn't follow the unfolded band at the sampled k-points, where the dopant mixes strongly with it or another band crosses it, so it's given no Fermi level or mass.", "In this method the undoped conduction band has another state 0.03 eV further into the gap than the edge that is followed, and so a narrower gap than is given."]}, "r²SCAN, a meta-GGA": {"k_mesh": "6×6×6, through Γ", "spin": "It was started with a moment, and lost it.", "outcome": "Each dopant gives 2 free electrons to the host's conduction band, or 1.6×10²¹ cm⁻³.", "undoped_gap_eV": 0.448, "gap_change_eV": -0.052, "conduction_edge": {"shift_eV": -0.172, "weight_kept_percent": 87, "on_the_dopant_percent": 6.7, "split_between": [{"shift_eV": -0.172, "weight_percent": 87}, {"shift_eV": 0.383, "weight_percent": 12}]}, "valence_edge": {"shift_eV": -0.12, "weight_kept_percent": 96, "on_the_dopant_percent": 2.9}, "next_valleys": [{"band": "conduction", "at": "Γ", "from_the_edge_when_undoped_eV": -0.062, "change_eV": 0.138}, {"band": "conduction", "at": "0.81 of the way from Γ to X", "from_the_edge_when_undoped_eV": 0.346, "change_eV": 0.038}], "free_electrons": {"undoped_in_a_uniform_background": {"gap_change_eV": -0.014, "fermi_level_above_the_conduction_edge_eV": 0.553, "absorption_edge's_rise_eV": 0.623, "optical_mass_in_electron_masses": 0.212, "unscreened_plasma_energy_eV": 3.25}, "undoped_with_rigid_bands": {"fermi_level_above_the_conduction_edge_eV": 0.561, "absorption_edge's_rise_eV": 0.646, "optical_mass_in_electron_masses": 0.212, "unscreened_plasma_energy_eV": 3.24, "states_at_the_fermi_level_per_eV_cm3": 8.2e+21}, "rigid_bands'_change_with_spin_orbit_coupling": {"fermi_level's_depth_eV": 0.0, "optical_mass_percent": 0}}, "notes": ["We couldn't follow the unfolded band at the sampled k-points, where the dopant mixes strongly with it or another band crosses it, so it's given no Fermi level or mass.", "In this method the undoped conduction band has another state 0.06 eV further into the gap than the edge that is followed, and so a narrower gap than is given."]}, "TASK, a meta-GGA made for band gaps": {"k_mesh": "6×6×6, through Γ", "spin": "It was started with a moment, and lost it.", "outcome": "Each dopant gives 2 free electrons to the host's conduction band, or 1.6×10²¹ cm⁻³.", "undoped_gap_eV": 0.785, "gap_change_eV": -0.08, "conduction_edge": {"shift_eV": -0.204, "weight_kept_percent": 85, "on_the_dopant_percent": 7.4, "split_between": [{"shift_eV": -0.204, "weight_percent": 85}, {"shift_eV": 0.357, "weight_percent": 12}]}, "valence_edge": {"shift_eV": -0.123, "weight_kept_percent": 97, "on_the_dopant_percent": 2.8}, "next_valleys": [{"band": "conduction", "at": "Γ", "from_the_edge_when_undoped_eV": -0.077, "change_eV": 0.158}, {"band": "conduction", "at": "0.81 of the way from Γ to X", "from_the_edge_when_undoped_eV": 0.439, "change_eV": 0.02}], "free_electrons": {"undoped_in_a_uniform_background": {"gap_change_eV": -0.028, "fermi_level_above_the_conduction_edge_eV": 0.586, "absorption_edge's_rise_eV": 0.672, "optical_mass_in_electron_masses": 0.201, "unscreened_plasma_energy_eV": 3.34}, "undoped_with_rigid_bands": {"fermi_level_above_the_conduction_edge_eV": 0.6, "absorption_edge's_rise_eV": 0.714, "optical_mass_in_electron_masses": 0.202, "unscreened_plasma_energy_eV": 3.33, "states_at_the_fermi_level_per_eV_cm3": 7.3e+21}}, "notes": ["We couldn't follow the unfolded band at the sampled k-points, where the dopant mixes strongly with it or another band crosses it, so it's given no Fermi level or mass.", "In this method the undoped conduction band has another state 0.08 eV further into the gap than the edge that is followed, and so a narrower gap than is given."]}, "LAK, a meta-GGA made for gaps and bonding": {"k_mesh": "6×6×6, through Γ", "spin": "It was started with a moment, and lost it.", "outcome": "Each dopant gives 2 free electrons to the host's conduction band, or 1.6×10²¹ cm⁻³.", "undoped_gap_eV": 0.754, "gap_change_eV": -0.09, "conduction_edge": {"shift_eV": -0.198, "weight_kept_percent": 82, "on_the_dopant_percent": 8.4, "split_between": [{"shift_eV": -0.199, "weight_percent": 82}, {"shift_eV": 0.318, "weight_percent": 16}]}, "valence_edge": {"shift_eV": -0.108, "weight_kept_percent": 97, "on_the_dopant_percent": 2.7}, "next_valleys": [{"band": "conduction", "at": "Γ", "from_the_edge_when_undoped_eV": 0.032, "change_eV": 0.141}, {"band": "conduction", "at": "0.81 of the way from Γ to X", "from_the_edge_when_undoped_eV": 0.3, "change_eV": 0.065}], "free_electrons": {"undoped_in_a_uniform_background": {"gap_change_eV": -0.015, "fermi_level_above_the_conduction_edge_eV": 0.514, "absorption_edge's_rise_eV": 0.488, "optical_mass_in_electron_masses": 0.223, "unscreened_plasma_energy_eV": 3.16}, "undoped_with_rigid_bands": {"fermi_level_above_the_conduction_edge_eV": 0.518, "absorption_edge's_rise_eV": 0.508, "optical_mass_in_electron_masses": 0.223, "unscreened_plasma_energy_eV": 3.16, "states_at_the_fermi_level_per_eV_cm3": 8.5e+21}}, "notes": ["We couldn't follow the unfolded band at the sampled k-points, where the dopant mixes strongly with it or another band crosses it, so it's given no Fermi level or mass."]}, "agreement": "The methods agree on the number of free carriers. At the undoped lattice the gap narrows in HSE06, r²SCAN, TASK and LAK."}, "run_times": ["PBEsol relaxation of a doped cell in VASP, 6 runs (64 atoms): 140 to 529 s each on 8 vCPUs (AMD EPYC, Intel Xeon).", "r²SCAN relaxation of a doped cell in VASP, 3 runs (54 to 64 atoms): 309 to 1,078 s each on 16 vCPUs (AMD EPYC).", "r²SCAN relaxation of a doped cell in VASP (64 atoms): 838 s on 32 vCPUs (AMD EPYC).", "r²SCAN relaxation of a doped cell in VASP (54 atoms): 750 s on 8 vCPUs (AMD EPYC).", "r²SCAN bands of the doped cell in VASP (54 atoms): 718 s on 16 vCPUs (AMD EPYC).", "r²SCAN stress of the doped cell in VASP (54 atoms): 642 s on 32 vCPUs (Intel Xeon).", "r²SCAN stress of the undoped cell in VASP (54 atoms): 548 s on 16 vCPUs (Intel Xeon).", "r²SCAN bands of the doped cell in VASP (54 atoms): 650 s on 32 vCPUs (Intel Xeon).", "r²SCAN bands of the undoped cell in VASP (54 atoms): 364 s on 32 vCPUs (AMD EPYC).", "r²SCAN bands of the undoped cell with carriers in a uniform background in VASP (54 atoms): 418 s on 32 vCPUs (AMD EPYC).", "TASK bands of the doped cell in VASP (54 atoms): 763 s on 32 vCPUs (AMD EPYC).", "TASK bands of the undoped cell in VASP (54 atoms): 322 s on 32 vCPUs (AMD EPYC).", "TASK bands of the undoped cell with carriers in a uniform background in VASP (54 atoms): 425 s on 32 vCPUs (AMD EPYC).", "LAK bands of the doped cell in VASP (54 atoms): 776 s on 32 vCPUs (AMD EPYC).", "LAK bands of the undoped cell in VASP (54 atoms): 380 s on 32 vCPUs (Intel Xeon).", "LAK bands of the undoped cell with carriers in a uniform background in VASP (54 atoms): 352 s on 32 vCPUs (AMD EPYC).", "HSE06 bands of the doped cell in VASP (54 atoms): 2,167 s on 32 vCPUs (AMD EPYC).", "HSE06 bands of the undoped cell in VASP (54 atoms): 1,968 s on 32 vCPUs (AMD EPYC).", "HSE06 bands of the undoped cell with carriers in a uniform background in VASP (54 atoms): 1,835 s on 32 vCPUs (AMD EPYC)."]}